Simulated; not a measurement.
{"formula": "GaAlP2", "space_group": "R3m", "property": "point defect", "of": {"defect": "interstitial H"}, "method": {"name": "r²SCAN supercell at one k-point, searched from several starting structures in PBEsol, corrected for its size, and set against HSE06's band edges", "program": "VASP 6.6.1, with our DFT code for the band edges and the permittivity, and pydefect 0.10.1 for the correction", "known_error": "Hydrogen's levels were 0.07 eV from measured ones on average in eight semiconductors; formation energies were 0.5 eV off for Schottky and Frenkel pairs, nearly all in halides, and a like calculation of neutral oxygen vacancies was 0.8 eV off."}, "notes": ["Charges from +1 to −1 were calculated, in a supercell of 48 atoms whose images lie 10.2 Å apart. There, at one mean-value k-point, away from Γ, VASP relaxed twelve defect structures with PBEsol, and then, with r²SCAN, the best at each charge that the defect held. A relaxation stops, often at its first step in the second functional, once it is predicted to gain under 4 meV more in the first or 8 meV in the second, and that gain is counted. One that runs out of steps may have up to 50 meV left. The size correction (after Kumagai and Oba) uses a static permittivity of 10.4 to 10.5 by axis.", "H₂ is taken as no richer than at 1000 K and 1 bar, and all else is at 0 K.", "Only its likeliest places were calculated, so a lower one may have been missed. Only the nearest neighbours are listed, so longer bonds may be left out.", "The remaining notes are on the crystal's structure and ground state.", "The gap in r²SCAN is typically 20 to 30% too narrow, by our tests."], "values": {"host_band_gap_eV": 2.26, "stable_charges": [1, -1], "transition_levels": [{"charges": "+1/-1", "above_valence_band_eV": 1.18, "below_conduction_band_eV": 1.08}], "formation_energy_with_fermi_level_at_valence_band_top_eV": {"+1": 1.05, "0": 3.01, "-1": 3.4}, "formation_energy_with_fermi_level_in_mid_gap_eV": 2.18, "growth_for_these_energies": {"favours_the_defect": "most", "chemical_potentials_from_elements_at_0_K_eV": {"H": -0.71}, "in_equilibrium_with": ["H₂ gas at 1000 K and 1 bar"]}}, "structure": {"cell": {"a": 3.866, "c": 18.936}, "sites": [["Ga", "3a", 0, 0, 0], ["Al", "3a", 0, 0, 0.4997], ["P", "3a", 0, 0, 0.125], ["P", "3a", 0, 0, 0.6249]], "relaxed_in": "r²SCAN", "starting_structure": "a guess, made by putting other elements into another crystal's structure, and relaxing or resizing it with learned potentials"}, "ground_state": {"method": "r²SCAN", "program": "our DFT code", "energy_above_hull_meV_per_atom": 3, "magnetic_order": "none"}, "notes_on_the_results": {"notes": ["Aligned by the mean electrostatic potential, HSE06's valence-band top lies 0.29 eV below r²SCAN's, and its conduction-band bottom 0.09 eV above r²SCAN's, whose gap is 1.89 eV with the supercell's settings. Unless it is said below, a deep level stays put while those edges move, so its depth changes by that edge's shift.", "The level (+1/−1) takes more than one electron at once (negative U), and there the charge 0 lies 0.78 eV higher.", "At a charge of +1, it has 1 P at 1.40 Å. At a charge of −1, it has 3 Al at 1.96 to 2.08 Å."]}, "run_times": {"this_property": ["Our DFT code, r²SCAN single point (4 atoms, 108 k-points): 4 s on 4 vCPUs (AMD EPYC).", "Our DFT code, HSE06 single point with band energies (4 atoms, 108 k-points, bands at 1 k-point): 13 s on 16 vCPUs (AMD EPYC).", "Our DFT code, r²SCAN single point with band energies (4 atoms, 256 k-points, bands at 4 k-points): 3 s on 4 vCPUs (AMD EPYC).", "Our DFT code, r²SCAN DFPT Γ-point phonons, permittivity and Born charges with their ground state (4 atoms, 196 k-points, further k-points of its own for the field's response): 23 s on 4 vCPUs (AMD EPYC).", "pydefect, finite-size charge corrections, 12 runs: 1 to 3 s each on 4 vCPUs, summing to 24 s.", "Its runs, timed or not, include those on the perfect crystal, and any on an element, but not those behind its hull of competing phases."]}}